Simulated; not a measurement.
{"series": "The residual resistivity of RhAl (CsCl type) with vacancies on sites of Rh", "what_changes": "their number", "about": "These values are gathered from the members' own records, and the series may have further members that aren't given here. A pair of members is compared in the methods that have both. The methods disagree on it if two put it in opposite orders, each by more than any stated margin, and it's otherwise too close to tell if one is within that margin. Signs are counted likewise. A percentage is null where the mean size is within the margin. Agreement between methods doesn't show that they're right.", "quantities": [{"quantity": "the residual resistivity, in µΩ·cm", "methods_and_checks": ["The Kubo–Greenwood formula on plane-wave DFT in VASP, with our own extrapolation from an added scattering rate η to none, in three random supercells of about 200 sites, with their atoms at rest after relaxations by a learned potential and then PBEsol. The cells' scatter leaves a value unsure by several per cent or more, in all the methods alike, so close members' order is unsure. We didn't calculate whether a crystal would hold so much disorder. We compared about 680 of our results with about 3 defects for each 100 sites, in PBEsol, with the dilute limit by another method and program, which they needn't match exactly. In hosts with ample carriers, about 530 defects with no spin gave a median of 0.99 times that limit, with four fifths between 0.78 and 1.22 times, and all between 0.3 and 2.5. Another 70 weak scatterers, whose limit is under 5 µΩ·cm, gave 0.8 to 2.3 times, and 34 that were run with spin 0.2 to 1.9. In semimetals and other hosts with few carriers, 46 gave 0.1 to 3.3 times. That leaves out the cases that we call unresolved and ten whose guests lay in another place, and no larger amount was compared. The functionals share these errors, so their spread is no bound on them. This method narrowly passed its lab check on crystals. r²SCAN (or PBEsol, for three with moments) was off by a factor of 1.32 on average, where our limit for passing is 1.35, against the measured residual resistivities of 21 crystals with 2 to 26% of vacancies or solutes. It gave 0.6 to 1.3 times the measured value, but 3.5 times for one nitride whose perfect crystal is unstable. It put in the right order all ten pairs that differ only in amount, and whose measured values differ by over 20%. None had interstitials or exchanged atoms, and none was of NiAl, TiN, Ru, Mo, Rh or Ir."], "members": [{"member": "2.8 for each 100 of all its sites, which is 6% of its Rh sites", "note": "In r²SCAN, PBEsol and LDA a higher range of η moves the value by over 20%.", "r²SCAN": 33.0, "PBEsol": 35.4, "LDA": 35.9}, {"member": "6.1 for each 100 of all its sites, which is 12% of its Rh sites", "note": "In r²SCAN the cells differ so much that the value is over 15% unsure.", "r²SCAN": 65.1, "PBEsol": 69.5, "LDA": 71.0}, {"member": "11.8 for each 100 of all its sites, which is 24% of its Rh sites", "r²SCAN": 103.0, "PBEsol": 98.7, "LDA": 99.6}], "agreement": {"margin": 2.0, "all methods": {"on_each_member's_sign": {"agree": 3, "disagree": 0}, "on_each_pair's_order": {"agree": 3, "disagree": 0}}, "PBEsol against r²SCAN": {"on_each_member's_sign": {"agree": 3, "disagree": 0}, "on_each_pair's_order": {"agree": 3, "disagree": 0}, "mean_difference": 0.833, "mean_absolute_difference_as_percent_of_the_mean_size": 5.5, "mean_absolute_difference_in_changes_between_members_as_percent_of_their_mean_size": 12.4}, "LDA against r²SCAN": {"on_each_member's_sign": {"agree": 3, "disagree": 0}, "on_each_pair's_order": {"agree": 3, "disagree": 0}, "mean_difference": 1.8, "mean_absolute_difference_as_percent_of_the_mean_size": 6.1, "mean_absolute_difference_in_changes_between_members_as_percent_of_their_mean_size": 13.3}}}]}